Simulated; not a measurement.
{"what": "The passage of one V atom through monolayer 1H-NbS₂ with two S vacancies, one in each face and as close as they can be.", "series": ["Metals through monolayer 1H-NbS₂ with two S vacancies, one in each face and as close as they can be (the metal changes)", "V through openings in monolayer 1H-NbS₂ (the opening changes)", "V through sheets with two chalcogen vacancies, one in each face and as close as they can be (the sheet changes)"], "method": "Plane-wave PAW DFT in our DFT code, with a smooth cutoff about 390 eV, Gaussian smearing of 0.1 eV, a dipole correction and a search for lower electronic states at each minimum and top. Structures, and every value that names no other method, are from rev-vdW-DF2 on a shifted 2×2 k-mesh, at its own lattice constant. The values of r²SCAN+rVV10, RPBE are single points at those structures, and not their own minima or saddles. RPBE has no dispersion. In our tests r²SCAN+rVV10 made cells of this sheet magnetic with no guest, which is probably false and makes that method's values noisy. Each value under energies includes the change that rev-vdW-DF2 gave on a shifted 4×4 k-mesh. The periodic cell is neutral, with one guest, and the sheet free-standing, with no substrate, metal film or field. Energies are static, with no zero-point or thermal terms, and with collinear spin and no spin–orbit coupling.", "search": "The learned potential PET-MAD-S 1.6 proposed the structures: it dropped the atom on up to ten spots of each face (or of one, where they're alike) and put it at 16 random places in the sheet, all within 2.5 Å of the defect's middle, and relaxed 14 ways through, of which 3 had their minima relaxed in DFT. The minima and tops given here were then relaxed in rev-vdW-DF2, with every atom free and the cell fixed, the tops by a climbing elastic band. The atom was also dropped into the widest channel in rev-vdW-DF2 itself. The path is the lowest over all those hops, which may be joined through copies by symmetry. Hops that looked far lower than the highest weren't climbed. No search was made for a path on which one of the sheet's atoms goes on in the guest's place, so a lower route may exist.", "lab_check": "The barriers are unchecked, as we found no measured one for a metal's passage through a known opening. Against related measurements, mostly on supported sheets or bulk crystals, r²SCAN+rVV10 missed two of our marks. Taking a top under the free atom's energy plus 0.3 eV as passable, it gave 4 of 5 reported outcomes (3 of them inferred with DFT's help), but not the only one that was blocked, Au at bilayer silica. For K on graphene it gave a binding 46% (0.46 eV) stronger, and a height just over 7% lower, than those on graphite, against marks of 25% and 7%. It met our marks on 6 bond lengths in graphene's holes (1.2% off on average; 4 are EXAFS fits of N-doped carbon powders) and on adatoms' sites and magnetism (5 of 6 right, but not Co's site).", "known_errors": "The search can miss a lower path or minimum. A second one, with other random starts and twice the effort, moved 5 of 58 random cases' barriers by over 0.1 eV: one down by 0.4 eV (53%), and four up by 8 to 14%. Another learned potential led DFT to a barrier over 0.1 eV lower in 2 of 27 (by 4 to 5%), and to such a deeper minimum in 1 of 28 (by 7% of its binding). Cells about twice as large moved 10 barriers by 0.05 eV on average (1.5% of their mean, but 45% of the smallest), and their binding energies by up to 7%, though the cases that depend most on the k-mesh weren't among them. In 4 cases VASP, on the same structures, differed by up to 0.02 eV in the barrier (at most 8%) and up to 0.13 eV in the binding energy (29% of that one).", "definitions": "A minimum counts if the guest has pulled none of the sheet's atoms from its place and lies within 3.3 Å of the defect's axis, or else only where no other was found. A landing is the lowest such one that an atom dropped from that side relaxed into, which can lie within the sheet, or at which the proposed paths stopped at over 2.1 Å from the middle on that side, if the way from there has the same top. A barrier is the path's top over that landing, so it leaves out the energy to get away again afterwards. The binding energy is the free atom's and the empty sheet's, less that of the deepest minimum that counts, which needn't lie on the path. A height is over the sheet's middle plane, as that lies about the atom. The solid metal is bcc V.", "empty_sheet": {"cell": "Nb16S30", "unstrained_lattice_constant_A": 3.332, "faces_are_alike": true, "widest_straight_channel_radius_to_the_nuclei_A": 1.89, "cell_moment_muB": {"rev-vdW-DF2": 0.0, "r²SCAN+rVV10": 1.86, "RPBE": 0.6}, "work_function_of_the_upper_face_eV": 6.1, "about": "This is the lowest form that was found from starts near the plain cut. One whose atoms have hopped to other sites could be lower.", "largest_move_as_the_opening_relaxed_A": 0.08}, "free_atom_moment_muB": {"rev-vdW-DF2": 5.0, "r²SCAN+rVV10": 5.0, "RPBE": 5.0}, "outcome": "In its deepest minimum the guest has taken the site of one Nb, which it has pushed 1.7 Å away. That minimum still counts, as that atom keeps at least half of its bonds.", "energies": {"barrier_from_above_eV": {"rev-vdW-DF2": 1.83, "r²SCAN+rVV10": 2.4, "RPBE": 2.09}, "binding_energy_eV": {"rev-vdW-DF2": 5.34, "r²SCAN+rVV10": 4.76, "RPBE": 4.58}, "top_over_the_free_atom_eV": {"rev-vdW-DF2": -3.34, "r²SCAN+rVV10": -2.42, "RPBE": -2.38}, "top_over_the_deepest_minimum_eV": {"rev-vdW-DF2": 2.0, "r²SCAN+rVV10": 2.33, "RPBE": 2.2}, "deepest_minimum_over_the_solid_metal_eV": {"rev-vdW-DF2": 0.23}, "top_over_the_solid_metal_eV": {"rev-vdW-DF2": 2.23}, "deepest_minimum_over_an_adatom_on_the_perfect_sheet_eV": {"rev-vdW-DF2": 0.58, "r²SCAN+rVV10": 0.12, "RPBE": 0.49}, "top_over_an_adatom_on_the_perfect_sheet_eV": {"rev-vdW-DF2": 2.58, "r²SCAN+rVV10": 2.45, "RPBE": 2.69}}, "agreement": {"barrier_from_above": "The 3 functionals span 0.57 eV (31% of rev-vdW-DF2's value), and agree on the sign.", "binding_energy": "The 3 functionals span 0.76 eV (14% of rev-vdW-DF2's value), and agree on the sign.", "top_over_the_free_atom": "The 3 functionals span 0.96 eV (29% of rev-vdW-DF2's value), and agree on the sign."}, "rates": {"about": "log₁₀ of the passages a second of an atom at the upper landing, by Arrhenius's law with an assumed, and not calculated, attempt frequency of 10¹³ per second. It leaves out getting away on the far side, and the atom's leaving by easier ways.", "at_100_C": {"rev-vdW-DF2": -11.7, "r²SCAN+rVV10": -19.4, "RPBE": -15.2, "spread_in_decades": 7.7}, "at_400_C": {"rev-vdW-DF2": -0.7, "r²SCAN+rVV10": -5.0, "RPBE": -2.6, "spread_in_decades": 4.3}}, "landing_from_above": {"height_A": 1.91, "nearest_neighbours_A": {"S": [2.29, 2.3], "Nb": [2.59, 2.6, 3.22]}, "guest_hirshfeld_moment_muB": 1.23, "guest_bader_charge_e": 0.7, "largest_move_of_a_sheet_atom_A": 0.14, "cell_moment_muB": {"rev-vdW-DF2": 1.11, "r²SCAN+rVV10": 2.9, "RPBE": 1.63}, "work_function_of_the_upper_face_eV": 5.68}, "deepest_minimum": {"height_A": 0.29, "nearest_neighbours_A": {"S": [2.26, 2.26, 2.47, 2.49], "Nb": [2.35, 2.96, 2.98, 3.27, 3.31]}, "guest_hirshfeld_moment_muB": 0.0, "guest_bader_charge_e": 1.06, "sheet_bonds_opened": ["Nb–S from 2.43 to 4.19 Å", "Nb–S from 2.43 to 4.11 Å"], "largest_move_of_a_sheet_atom_A": 1.74, "cell_moment_muB": {"rev-vdW-DF2": 0.0, "r²SCAN+rVV10": 0.77, "RPBE": 0.0}, "work_function_of_the_upper_face_eV": 6.04}, "top_of_the_path": {"height_A": -0.59, "nearest_neighbours_A": {"S": [2.18, 2.27, 2.42, 2.57], "Nb": [2.41, 2.69, 2.82, 3.34]}, "guest_hirshfeld_moment_muB": 0.0, "guest_bader_charge_e": 1.06, "sheet_bonds_opened": ["Nb–S from 2.43 to 3.64 Å", "Nb–S from 2.43 to 3.97 Å"], "sheet_bonds_made": ["Nb–S from 4.09 to 2.70 Å"], "largest_move_of_a_sheet_atom_A": 1.47, "cell_moment_muB": {"rev-vdW-DF2": 0.0, "r²SCAN+rVV10": 0.55, "RPBE": 0.0}, "work_function_of_the_upper_face_eV": 5.99, "energy_of_bending_the_sheet_alone_eV": 4.64}, "lower_minimum_with_an_atom_of_the_sheet_out_of_its_place": {"under_the_deepest_that_counts_eV": 0.08, "height_A": 1.34, "from_the_axis_A": 1.27, "nearest_neighbours_A": {"S": [2.24, 2.47, 2.47, 2.64], "Nb": [2.51, 2.8, 3.15]}, "sheet_bonds_opened": ["Nb–S from 2.53 to 5.20 Å", "Nb–S from 2.49 to 4.02 Å"], "sheet_bonds_made": ["Nb–S from 4.10 to 2.36 Å", "Nb–S from 5.22 to 2.40 Å"]}, "lower_minimum_away_from_the_opening": {"under_the_deepest_that_counts_eV": 0.06, "height_A": -1.98, "from_the_axis_A": 3.73, "nearest_neighbours_A": {"S": [2.17, 2.17, 2.21], "Nb": [2.6, 2.85, 2.85]}}, "path": {"about": "From above to below, in rev-vdW-DF2, without the finer mesh. Energies count from the landing from above, and the images' include the smearing's entropy.", "steps": [{"minimum_eV": 0.0, "height_A": 1.91, "nearest_neighbours_A": {"S": [2.29, 2.3], "Nb": [2.59, 2.6, 3.22]}}, {"hop": "climbed", "top_eV": 0.7, "images_height_A": [1.91, 1.89, 1.81, 1.78, 1.84], "images_eV": [0.0, 0.09, 0.4, 0.71, 0.25], "images_cell_moment_muB": [1.1, 1.5, 0.6, 1.4, 1.7]}, {"minimum_eV": 0.23, "height_A": 1.84, "nearest_neighbours_A": {"S": [2.23, 2.23], "Nb": [2.38, 3.14, 3.14]}}, {"hop": "climbed", "top_eV": 0.67, "images_height_A": [1.84, 1.27, 0.88, 0.58, 0.29], "images_eV": [0.25, 0.67, 0.29, -0.12, -0.16], "images_cell_moment_muB": [1.7, 0.0, 0.0, 0.0, 0.0]}, {"minimum_eV": -0.16, "height_A": 0.29, "nearest_neighbours_A": {"S": [2.26, 2.26, 2.47, 2.49], "Nb": [2.35, 2.96, 2.98, 3.27, 3.31]}}, {"hop": "climbed", "top_eV": 1.86, "images_height_A": [0.29, 0.09, 0.05, -0.08, -0.18, -0.59, -1.06, -1.15, -1.12], "images_eV": [-0.16, 0.22, 0.94, 0.94, 1.25, 1.87, 1.34, 0.74, 0.4], "images_cell_moment_muB": [0, 0, 0, 0, 0, 0, 0, 0, 0]}, {"minimum_eV": 0.39, "height_A": -1.12, "nearest_neighbours_A": {"S": [2.12, 2.33, 2.35, 2.44], "Nb": [2.59, 2.73, 3.05, 3.16]}}, {"hop": "climbed", "top_eV": 1.04, "images_height_A": [-1.12, -1.14, -1.42, -1.84, -1.98], "images_eV": [0.4, 0.71, 1.05, 0.27, -0.21], "images_cell_moment_muB": [0, 0, 0, 0, 0]}, {"minimum_eV": -0.22, "height_A": -1.98, "nearest_neighbours_A": {"S": [2.17, 2.17, 2.21], "Nb": [2.6, 2.85, 2.85]}}, {"hop": "climbed", "top_eV": 1.36, "images_height_A": [-1.98, -2.68, -3.02, -2.92, -2.62, -2.15, -1.86, -1.91], "images_eV": [-0.21, 0.62, 1.36, 1.18, 0.82, 0.46, 0.07, 0.0], "images_cell_moment_muB": [0.0, 2.0, 2.9, 3.1, 2.2, 1.4, 1.5, 1.1]}, {"minimum_eV": 0.0, "height_A": -1.91, "nearest_neighbours_A": {"S": [2.29, 2.3], "Nb": [2.59, 2.6, 3.22]}}], "crosses_this_far_from_the_axis_A": 2.3, "higher_paths_tops_eV": [1.98, 2.16]}, "structures": {"about": "Cartesian positions in Å, from rev-vdW-DF2, of the guest and of 24 of the sheet's atoms about its way.", "cell": [[13.329, 0.0, 0.0], [-6.664, 11.543, 0.0], [0.0, 0.0, 17.0]], "empty": ["Nb -1.64 0.95 0.00", "Nb -3.34 3.89 0.00", "S -1.66 2.81 1.55", "S -1.66 2.81 -1.55", "Nb 0.00 -1.89 0.00", "S 1.60 -2.84 1.55", "S 1.60 -2.84 -1.55", "Nb 1.64 0.94 0.00", "S 3.26 0.03 1.55", "S 3.26 0.03 -1.55", "Nb -0.01 3.82 0.00", "S 1.65 2.81 1.55", "S 1.65 2.81 -1.55", "S 0.00 5.76 1.56", "S 0.00 5.76 -1.56", "S -4.99 -2.88 -1.56", "Nb -5.04 0.94 0.00", "S -3.26 0.03 1.55", "S -3.26 0.03 -1.55", "S -4.98 2.88 1.55", "S -4.98 2.88 -1.55", "Nb -3.31 -1.91 0.00", "S -1.61 -2.84 1.55", "S -1.61 -2.84 -1.55"], "landing_from_above": ["V -0.01 1.23 1.88", "Nb -1.60 0.92 -0.13", "Nb -3.35 3.88 -0.01", "S -1.65 2.81 1.61", "S -1.66 2.86 -1.58", "Nb 0.00 -1.84 -0.01", "S 1.61 -2.82 1.55", "S 1.60 -2.84 -1.55", "Nb 1.61 0.92 -0.13", "S 3.18 0.01 1.54", "S 3.32 -0.01 -1.60", "Nb 0.00 3.85 0.01", "S 1.64 2.80 1.62", "S 1.65 2.86 -1.58", "S 0.00 5.75 1.57", "S 0.00 5.76 -1.54", "S -5.00 -2.89 -1.53", "Nb -4.97 0.95 0.00", "S -3.18 0.00 1.54", "S -3.32 -0.02 -1.60", "S -4.98 2.87 1.56", "S -5.00 2.88 -1.54", "Nb -3.29 -1.92 0.00", "S -1.60 -2.82 1.56", "S -1.60 -2.84 -1.55"], "deepest_minimum": ["V -2.10 1.19 0.38", "Nb -0.92 0.35 -1.47", "Nb -3.41 3.83 0.08", "S -1.68 2.96 1.72", "S -1.72 2.73 -1.51", "Nb 0.09 -1.88 0.15", "S 1.67 -2.89 1.67", "S 1.65 -2.81 -1.47", "Nb 1.65 0.85 0.04", "S 3.28 0.02 1.63", "S 3.27 -0.02 -1.51", "Nb -0.03 3.75 0.01", "S 1.63 2.80 1.54", "S 1.54 2.69 -1.60", "S 0.03 5.74 1.53", "S -0.02 5.71 -1.55", "S -4.95 -2.81 -1.53", "Nb -5.06 1.05 0.11", "S -3.45 0.00 1.75", "S -3.34 0.10 -1.48", "S -5.10 2.97 1.64", "S -5.04 2.91 -1.53", "Nb -3.28 -1.84 0.06", "S -1.63 -2.81 1.59", "S -1.53 -2.54 -1.60"], "top_of_the_path": ["V -2.44 1.70 -0.85", "Nb -1.08 -0.27 -0.59", "Nb -3.46 4.05 -0.04", "S -1.73 2.85 1.16", "S -1.69 3.39 -2.00", "Nb -0.04 -2.23 0.45", "S 1.79 -2.85 1.86", "S 1.60 -2.76 -1.34", "Nb 1.69 1.00 -0.02", "S 3.25 0.08 1.61", "S 3.30 0.00 -1.50", "Nb -0.03 3.92 -0.20", "S 1.53 2.86 1.48", "S 1.64 2.80 -1.66", "S -0.03 5.72 1.51", "S 0.00 5.93 -1.60", "S -5.02 -2.88 -1.52", "Nb -5.04 1.02 0.01", "S -2.84 0.15 1.17", "S -3.45 -0.13 -1.74", "S -4.98 2.91 1.60", "S -4.98 2.87 -1.62", "Nb -3.36 -2.00 0.04", "S -1.85 -2.99 1.82", "S -1.57 -2.77 -1.49"]}, "run_times": ["relaxation with rev-vdW-DF2 in our DFT code (3 atoms): 11 s on 8 vCPUs (AMD EPYC).", "starting structures, relaxed by the learned potential PET-MAD-S 1.6 (46 atoms): 42 s on 4 vCPUs (AMD EPYC).", "rev-vdW-DF2 relaxations in our DFT code, with searches for lower electronic states, 23 runs (46 to 47 atoms): 75 to 959 s each on 16 vCPUs (AMD EPYC, Intel Xeon).", "a search for resting places and paths, by the learned potential PET-MAD-S 1.6 (47 atoms): 1,079 s on 8 vCPUs (AMD EPYC).", "rev-vdW-DF2 climbing elastic band in our DFT code, with a search for lower electronic states at its top, 7 runs (47 atoms): 194 to 1,236 s each on 16 vCPUs (AMD EPYC, Intel Xeon).", "single points in our DFT code, with searches for lower electronic states, by rev-vdW-DF2, r²SCAN+rVV10, RPBE, 5 runs (1 to 47 atoms): 94 to 4,328 s each on 16 vCPUs (AMD EPYC, Intel Xeon).", "single points in our DFT code, with searches for lower electronic states, by rev-vdW-DF2 (46 atoms): 256 s on 16 vCPUs (Intel Xeon).", "rev-vdW-DF2 relaxation of the solid metal in our DFT code (1 atoms): 18 s on 8 vCPUs (AMD EPYC)."]}